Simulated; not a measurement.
{"formula": "CaCoNiP2", "space_group": "I-4m2", "property": "magnetic ground state among collinear orders", "method": {"name": "r²SCAN", "program": "dft", "known_error": "On metals of V to Ni other than oxides and halides in our tests, it told rightly whether a magnet has a net moment or is an antiferromagnet in 82 of 96, made strong magnets' net moments 14% too large on average, and gave moments to 13 of 22 that have no magnetic order. Its competing phases and elements may have used any of our builds. Put on one zero, their energies agreed within 0.13 meV per atom in nine of ten, but about one magnetic run in fifty ended in another state."}, "notes": ["The moments are spins alone, and a site's is that within a sphere whose radius is about 0.4 of its atom's shortest bond.", "r²SCAN puts the magnetic metals Cr, Fe and Co too low in energy beside many of their compounds, so one that has been made can seem unstable, most of all where that element is among its competing phases.", "Plain r²SCAN's moments in the antiferromagnetic metals that we tested were about right where the measured ones are large, but 1 to 2 μB too high where those are about 2 μB or less. Plain r²SCAN also gives moments, small or large, to many metals that have no magnetic order."], "caution": "Some of these results are doubtful; see the notes after them.", "values": {"magnetic_order": "antiferromagnetic", "kind_of_order_is_decided_in_this_method": true, "net_moment_μB_per_formula_unit": 0.0, "site_moments_μB": {"Co": [1.22, -1.22], "Ni": [0.38, -0.38], "P": [0.05, -0.05, 0.02, -0.02]}, "list_of_orders": [{"order": "the ground state's order (spins opposed in none of the Co–Co pairs at 3.85 Å, none at 5.44 Å and half at 5.48 Å)", "energy_meV_per_magnetic_atom": -10.1}, {"order": "spins opposed in none of the Co–Co pairs at 3.85 Å, none at 5.44 Å and all at 5.48 Å", "energy_meV_per_magnetic_atom": -3.1}, {"order": "parallel spins", "energy_meV_per_magnetic_atom": 0}, {"order": "spins opposed in 1/4 of the Co–Co pairs at 3.85 Å, half at 5.44 Å and 3/4 at 5.48 Å", "energy_meV_per_magnetic_atom": 44}, {"order": "spins opposed in all of the Co–Co pairs at 3.85 Å, none at 5.44 Å and half at 5.48 Å", "energy_meV_per_magnetic_atom": 57}]}, "structure": {"cell": {"a": 3.851, "c": 9.488}, "sites": [["Ca", "2a", 0, 0, 0], ["Co", "2c", 0, 0.5, 0.25], ["Ni", "2d", 0, 0.5, 0.75], ["P", "4e", 0, 0, 0.3753]], "relaxed_in": "r²SCAN", "starting_structure": "a calculated one from the Open Quantum Materials Database"}, "ground_state": {"method": "r²SCAN", "program": "dft", "energy_above_hull_meV_per_atom": 8}, "notes_on_the_results": {"notes": ["By their coarse meshes of k-points, the list's energies can be several meV off.", "Spins are parallel out to 5.45 Å, and opposed in half of the Co–Co pairs at 5.47 Å and in none at 7.70 Å. The spins form (001) layers 4.7 Å apart, two up and two down.", "This is the lowest state found from eight collinear starts. The list's distances and energies, per Co, are from rougher runs with fewer k-points, on the structure relaxed from parallel spins. With the two compared states relaxed and with the full k-points, this state lies 10.7 meV per Co below parallel spins. The list leaves out further states, from +99 up."]}}